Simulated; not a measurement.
{"title": "First ligand exchange, on AlN(10-10), with one NH₂ on each top Al and one H on each top N: WF₆ binds at N–H and loses F as HF", "sort": "first ligand exchange", "process": "Steps of this sort occur in a precursor's half-cycle of atomic layer deposition. These molecules and this surface are one of many combinations that were calculated for comparison, and need not be a working process.", "equation": "N–H* + WF₆ → N–WF₅* + HF", "notation": "A star marks what is bound to the surface.", "surface": "AlN(10-10), with one NH₂ on each top Al and one H on each top N", "molecules": ["WF₆, tungsten hexafluoride", "HF, hydrogen fluoride"], "series": [{"series": "on several surfaces: WF₆ binds at X–H and loses F as HF", "what_changes": "the surface", "here": "AlN(10-10), with one NH₂ on each top Al and one H on each top N"}], "method": {"slab": "The slab was cut from the bulk crystal, with 4 bilayers and the same ending on its back. That and the lowest 2 bilayers are held. The best arrangements from annealing with the learned potential PET-MAD-S were at most 0.01 eV lower in DFT. The cell has r²SCAN+rVV10's own lattice constants. For this record DFT relaxed all but the 72 held atoms of the slab's 144 (Al₄₈N₆₀H₃₆), in a periodic cell of 10.56 by 9.95 Å at 118° (0.93 nm²) that is 30 Å high.", "dft": "Plane-wave PAW DFT in our DFT code, with a cutoff of 570 eV (around which the plane waves fade out), the Γ point alone, Gaussian smearing of 0.01 eV and a dipole correction. Each gas is one molecule in a box, at the same cutoff. Structures were converged on r²SCAN+rVV10's own forces, to 0.03 eV/Å unless a doubt says otherwise, by our optimiser, in which a learned potential only chooses the next point. Each energy is then a single point with a search for lower electronic states, magnetic ones included. The values in HSE06-D3(BJ), rev-vdW-DF2, RPBE and ωB97M-V are such single points on r²SCAN+rVV10's structures, and not those methods' own minima or saddles. RPBE has no dispersion term, so can put a state that dispersion binds, as it does a large adsorbed molecule, far too high.", "search": "Paths were searched with the potential PET-MAD (PET-MAD-S 1.6, learned from r²SCAN without spin), with D3(BJ) added. From 30 choices of reacting atoms it relaxed 207 poses with the bonds half made, tried to climb from 32 of them to saddles, and drove the bonds from 20 other starts, and found 27 paths, repeats included. The choices were of these sorts: at an NH₂ bonded to one Al, with that group's own hydrogen; at an NH₂ bonded to one Al, with the proton brought to an NH₂ bonded to one Al; at an NH bonded to three Al, with that group's own hydrogen; at an NH bonded to three Al, with the proton brought to an NH₂ bonded to one Al; at an NH₂ bonded to one Al, with the proton of a neighbour, an NH bonded to three Al; at an NH₂ bonded to one Al, with the proton of a neighbour, an NH₂ bonded to one Al; at an NH bonded to three Al, with the proton of a neighbour, an NH₂ bonded to one Al; at an NH bonded to three Al, with the proton of a neighbour, an NH bonded to three Al; and 4 more. A second learned potential made 185 further searches for saddles and relaxed 200 poses of the adsorbed gas. 10 of the lowest paths were then tried in DFT. The record gives one that runs downhill from the gas if there is one, and otherwise the lowest, preferring those without side reactions. Each saddle has a negative curvature in DFT, and was followed down on both sides. A lower path, or another reaction altogether, may exist. Any barrier between the gas and the path's start wasn't searched for in DFT.", "zero_point_terms": "They are harmonic, from the vibrations of 16 atoms at and around the reacting bonds, with all the others held. Each is for r²SCAN+rVV10's own states, and needn't suit a method whose value is between others. ", "warnings": "The optimiser's points go through the program's interface for dynamics, which can warn of a trajectory's energy whenever the search jumps to an unrelated structure. A real change of electronic state at a given structure shows against its single point, and is then listed as a doubt."}, "known_errors": ["This sort of step missed our check against measurements. Against 4 measured apparent activation energies, of silanes with silica's OH and of water with Al–CH₃, with zero-point terms added, r²SCAN+rVV10 was off by 0.27 eV on average (31% of their mean size), and too low in 2. On the same structures the error was 0.26 eV (30%) in HSE06-D3(BJ), 0.28 eV (33%) in rev-vdW-DF2, 0.48 eV (56%) in RPBE. Of 5 differences over 0.3 eV between those cases, r²SCAN+rVV10 had the right sign in 3, and was off by 0.45 eV (55%) on average. One reference was measured in supercritical CO₂, and one is our slope through two measured rates. No barrier of a metal precursor, or on a nitride, was checked. As a rough test of energies, one molecule's ligand exchanges in r²SCAN+rVV10 released this share of a whole cycle's measured heat, which includes the film's condensation: 72% for Al₂O₃.", "In 97 random steps of this kind, searched with one potential, a second search with twice the tries found a path more than 0.1 eV lower, or one with no barrier, in 16, where barriers averaged 0.9 eV. Three slower ones hadn't ended, and neither search can find a mechanism that wasn't among its routes.", "On our structures, mostly of non-metals, VASP's single points repeated 133 of r²SCAN+rVV10's barriers to 0.008 eV on average (1% of their mean size), and 159 reaction energies to 0.012 eV (1%). A finer k-mesh moved such values by under 0.01 eV on average (under 1%), and by 0.17 eV at most.", "Energies are electronic ones, extrapolated to no smearing, with no zero-point, thermal or entropy terms and no spin–orbit coupling. They hold for this slab and coverage, and the slab's size wasn't varied for this case."], "doubts": ["Some of these results are doubtful; see the notes after them."], "reacting_bonds": {"site_and_mechanism": "at an NH₂ bonded to one Al, with that group's own hydrogen, from a start that also touches an NH bonded to three Al (as the search began, since a pair that it drew together doesn't meet on the path)", "bonds_to_form": ["W145–N106"], "bonds_to_break": ["N106–H107", "W145–F146"], "pairs_that_the_search_drew_together": ["W145–N93", "H107–F146"]}, "outcome": "One saddle was found on the path.", "values": [{"quantity": "barrier", "definition": "The energy of the saddle less that of the path's start.", "eV": {"r²SCAN+rVV10": 0.92, "HSE06-D3(BJ)": 0.89, "rev-vdW-DF2": 0.8, "RPBE": 0.71, "ωB97M-V": 0.98}, "agreement": "The slab's 4 methods with dispersion span 0.18 eV, or 20% of r²SCAN+rVV10's value.", "zero_point_term_to_add_eV": {"r²SCAN+rVV10": -0.14}}, {"quantity": "saddle's energy from the gas", "definition": "The energy of the saddle less that of the reactants apart. It's negative where the saddle lies below the gas's level.", "eV": {"r²SCAN+rVV10": -0.52, "HSE06-D3(BJ)": -0.57, "rev-vdW-DF2": -0.31, "RPBE": 0.82, "ωB97M-V": -0.39}, "agreement": "The slab's 4 methods with dispersion agree on the sign, and span 0.26 eV, or 50% of r²SCAN+rVV10's value. RPBE, without dispersion, has the opposite sign to r²SCAN+rVV10.", "zero_point_term_to_add_eV": {"r²SCAN+rVV10": -0.07}}, {"quantity": "reverse barrier", "definition": "The energy of the saddle less that of the path's end.", "eV": {"r²SCAN+rVV10": 1.04, "HSE06-D3(BJ)": 1.23, "rev-vdW-DF2": 1.0, "RPBE": 0.99, "ωB97M-V": 1.2}, "agreement": "The slab's 4 methods with dispersion span 0.23 eV, or 22% of r²SCAN+rVV10's value.", "zero_point_term_to_add_eV": {"r²SCAN+rVV10": -0.08}}, {"quantity": "largest rise", "definition": "Each method's own largest rise from one state to a later one, between the reactants and the products, among the states that it calculated. In r²SCAN+rVV10 it's from the path's start to the saddle.", "eV": {"r²SCAN+rVV10": 0.92, "HSE06-D3(BJ)": 0.89, "rev-vdW-DF2": 0.8, "RPBE": 0.82, "ωB97M-V": 0.98}, "agreement": "The slab's 4 methods with dispersion span 0.18 eV, or 20% of r²SCAN+rVV10's value.", "zero_point_term_to_add_eV": {"r²SCAN+rVV10": -0.14}}, {"quantity": "adsorption energy", "definition": "The energy of the path's start less that of the reactants apart. It's negative where the gas binds. The value includes a change of the surface's own, in which N106–H108 parted. Only places near the reacting sites were searched.", "eV": {"r²SCAN+rVV10": -1.44, "HSE06-D3(BJ)": -1.45, "rev-vdW-DF2": -1.1, "RPBE": 0.1, "ωB97M-V": -1.37}, "agreement": "The slab's 4 methods with dispersion agree on the sign, and span 0.35 eV, or 24% of r²SCAN+rVV10's value. RPBE, without dispersion, has the opposite sign to r²SCAN+rVV10.", "zero_point_term_to_add_eV": {"r²SCAN+rVV10": 0.08}}, {"quantity": "reaction energy", "definition": "The energy of the products apart less that of the reactants apart. It's negative where the step releases energy. The surface after was relaxed from this path's end, and may not be in its lowest form.", "eV": {"r²SCAN+rVV10": -0.99, "HSE06-D3(BJ)": -1.38, "rev-vdW-DF2": -0.87, "RPBE": -0.16, "ωB97M-V": -1.14}, "agreement": "The slab's 4 methods with dispersion agree on the sign, and span 0.51 eV, or 52% of r²SCAN+rVV10's value. RPBE, without dispersion, has the same sign as r²SCAN+rVV10.", "zero_point_term_to_add_eV": {"r²SCAN+rVV10": -0.06}}, {"quantity": "reaction energy before anything leaves", "definition": "The energy of the path's end less that of the reactants apart.", "eV": {"r²SCAN+rVV10": -1.57, "HSE06-D3(BJ)": -1.79, "rev-vdW-DF2": -1.31, "RPBE": -0.17, "ωB97M-V": -1.59}, "agreement": "The slab's 4 methods with dispersion agree on the sign, and span 0.48 eV, or 31% of r²SCAN+rVV10's value. RPBE, without dispersion, has the same sign as r²SCAN+rVV10.", "zero_point_term_to_add_eV": {"r²SCAN+rVV10": 0.02}}, {"quantity": "desorption energy of what leaves", "definition": "The energy of the products apart less that of the path's end. It includes the surface's relaxation afterwards, and no barrier to it was searched for.", "eV": {"r²SCAN+rVV10": 0.57, "HSE06-D3(BJ)": 0.41, "rev-vdW-DF2": 0.44, "RPBE": 0.01, "ωB97M-V": 0.45}, "agreement": "The slab's 4 methods with dispersion agree on the sign, and span 0.16 eV, or 28% of r²SCAN+rVV10's value.", "zero_point_term_to_add_eV": {"r²SCAN+rVV10": -0.08}}], "rate_constants": {"about": "log₁₀ of rates in s⁻¹ over one saddle at one site, by harmonic transition-state theory. Each takes its method's energies, and r²SCAN+rVV10's quantum vibrations of the atoms that the zero-point terms cover, with those under 50 cm⁻¹ raised to that. The spread is that of the methods with dispersion. It isn't the whole error, since tunnelling, other paths, anharmonic motion and the other atoms' entropy are left out. None is given where a barrier is too low for the theory, or from a molecule that the method binds by under 3kT. They haven't been checked against measurements, and aren't rates of growth or etching.", "tables": [{"of": "From the gas over the saddle. It's for a free site and an ideal gas at 1 Torr, and holds while adsorbed molecules mostly desorb again. None is given where they would mostly fill the site. ", "rates": [{"celsius": 200, "log10_per_second": {"r²SCAN+rVV10": null, "HSE06-D3(BJ)": null, "rev-vdW-DF2": 4.0, "RPBE": -8.0, "ωB97M-V": null}}, {"celsius": 300, "log10_per_second": {"r²SCAN+rVV10": null, "HSE06-D3(BJ)": null, "rev-vdW-DF2": 3.4, "RPBE": -6.5, "ωB97M-V": 4.2}}, {"celsius": 400, "log10_per_second": {"r²SCAN+rVV10": null, "HSE06-D3(BJ)": null, "rev-vdW-DF2": 3.0, "RPBE": -5.4, "ωB97M-V": 3.7}}]}, {"of": "From the path's start over the saddle. The molecule can desorb instead, so this doesn't rank gases by how readily they react.", "rates": [{"celsius": 100, "log10_per_second": {"r²SCAN+rVV10": 2.6, "HSE06-D3(BJ)": 3.0, "rev-vdW-DF2": 4.2, "RPBE": null, "ωB97M-V": 1.7}, "spread_in_decades": 2.5}, {"celsius": 200, "log10_per_second": {"r²SCAN+rVV10": 4.9, "HSE06-D3(BJ)": 5.2, "rev-vdW-DF2": 6.2, "RPBE": null, "ωB97M-V": 4.2}, "spread_in_decades": 2.0}, {"celsius": 300, "log10_per_second": {"r²SCAN+rVV10": 6.4, "HSE06-D3(BJ)": 6.6, "rev-vdW-DF2": 7.4, "RPBE": null, "ωB97M-V": 5.8}, "spread_in_decades": 1.6}, {"celsius": 400, "log10_per_second": {"r²SCAN+rVV10": 7.4, "HSE06-D3(BJ)": 7.6, "rev-vdW-DF2": 8.3, "RPBE": null, "ωB97M-V": 6.9}, "spread_in_decades": 1.4}]}, {"of": "Backwards from the path's end over the saddle. The molecule can desorb instead, so this doesn't rank gases by how readily they react.", "rates": [{"celsius": 100, "log10_per_second": {"r²SCAN+rVV10": -0.8, "HSE06-D3(BJ)": -3.2, "rev-vdW-DF2": -0.2, "RPBE": null, "ωB97M-V": -2.8}, "spread_in_decades": 3.0}, {"celsius": 200, "log10_per_second": {"r²SCAN+rVV10": 2.0, "HSE06-D3(BJ)": 0.0, "rev-vdW-DF2": 2.4, "RPBE": null, "ωB97M-V": 0.4}, "spread_in_decades": 2.4}, {"celsius": 300, "log10_per_second": {"r²SCAN+rVV10": 3.8, "HSE06-D3(BJ)": 2.1, "rev-vdW-DF2": 4.1, "RPBE": null, "ωB97M-V": 2.4}, "spread_in_decades": 2.0}, {"celsius": 400, "log10_per_second": {"r²SCAN+rVV10": 5.0, "HSE06-D3(BJ)": 3.6, "rev-vdW-DF2": 5.3, "RPBE": null, "ωB97M-V": 3.9}, "spread_in_decades": 1.7}]}]}, "states": {"about": "All of these are r²SCAN+rVV10's, unless a key names another method. An atom's number is its place in the cell, and a bonded neighbour is any atom within about 1.3 times the sum of the covalent radii, which at a saddle can be a mere contact. Energies count from the surface before the step, with any arriving gas far away. An imaginary wavenumber is from DFT's curvature along a direction that the optimiser's model gave, so its size is a lower limit. Stiff vibrations are the harmonic ones above 1300 cm⁻¹, of the atoms around the reacting bonds alone. A slab's gap and edges are those of the whole thin slab at its k-points, surface states and underside included, so they aren't the material's own. Where a molecule has no bound empty level, its LUMO is a state of its box. The dipole is the whole cell's, and is positive where its positive end is on top.", "in_order": [{"state": "the surface before the step", "is": "a minimum", "lengths_Å": {"N106–H107": 1.01}, "stiff_vibrations_per_cm": [1577, 3323, 3478, 3578], "bonded_neighbours_Å": {"N93": "H117 1.03, Al76 1.88, Al78 1.88, Al87 1.90", "N106": "H107 1.01, H108 1.01, Al88 1.83", "H107": "N106 1.01"}, "bader_charges_e": {"N93": -2.1, "N106": -1.55, "H107": 0.35}, "gap_eV": {"r²SCAN+rVV10": 4.15, "HSE06-D3(BJ)": 4.92}, "band_edges_from_the_vacuum_eV": {"r²SCAN+rVV10": {"highest_filled": -5.27, "lowest_empty": -1.12}, "HSE06-D3(BJ)": {"highest_filled": -5.92, "lowest_empty": -1.0}}, "dipole_e_Å": 0.0}, {"state": "the arriving gas", "is": "a molecule of WF₆", "lengths_Å": {"W145–F146": 1.84}, "bonded_neighbours_Å": {"W145": "F151 1.84, F150 1.84, F149 1.84, F146 1.84, F147 1.84, F148 1.84", "F146": "W145 1.84"}, "bader_charges_e": {"W145": 3.51, "F146": -0.58}, "homo_lumo_gap_eV": {"r²SCAN+rVV10": 5.94, "HSE06-D3(BJ)": 7.39}}, {"state": "the path's start", "is": "a minimum", "energy_eV": -1.44, "lengths_Å": {"W145–N106": 1.95, "N106–H107": 1.02, "W145–F146": 1.89, "W145–N93": 3.99, "H107–F146": 2.1}, "stiff_vibrations_per_cm": [3236, 3304, 3454], "bonded_neighbours_Å": {"N93": "H117 1.03, Al78 1.85, Al76 1.85, Al87 1.89", "N106": "H107 1.02, Al88 1.86, W145 1.95", "H107": "N106 1.02", "W145": "F151 1.87, F147 1.88, F146 1.89, F150 1.89, F149 1.99, F148 2.02, N106 1.95", "F146": "W145 1.89"}, "bader_charges_e": {"N93": -2.15, "N106": -1.53, "H107": 0.39, "W145": 3.33, "F146": -0.63, "sum over the atoms from the gas": -0.64}, "gap_eV": {"r²SCAN+rVV10": 2.65, "HSE06-D3(BJ)": 3.68}, "dipole_e_Å": -1.05, "other_bonds_since_the_reactants": "H108–N112 formed, and N106–H108 parted"}, {"state": "the saddle", "is": "a saddle", "energy_eV": -0.52, "lengths_Å": {"W145–N106": 1.85, "N106–H107": 1.24, "W145–F146": 2.36, "W145–N93": 3.88, "H107–F146": 1.19}, "angles_deg": {"H107–N106–W145": 84, "F146–W145–N106": 66}, "imaginary_wavenumber_per_cm": 731, "stiff_vibrations_per_cm": [1675, 3235, 3378], "bonded_neighbours_Å": {"N93": "H117 1.03, Al78 1.86, Al76 1.86, Al87 1.90", "N106": "H107 1.24, Al88 1.84, W145 1.85", "H107": "F146 1.19, N106 1.24, W145 2.10", "W145": "F151 1.84, F150 1.86, F147 1.89, F149 1.97, F148 2.00, F146 2.36, N106 1.85, H107 2.10", "F146": "H107 1.19, W145 2.36"}, "bader_charges_e": {"N93": -2.12, "N106": -1.6, "H107": 0.59, "W145": 3.24, "F146": -0.72}, "gap_eV": {"r²SCAN+rVV10": 2.58, "HSE06-D3(BJ)": 3.63}, "dipole_e_Å": -1.11, "other_bonds_since_the_reactants": "H108–N112 formed, and N106–H108 parted"}, {"state": "the path's end", "is": "a minimum", "energy_eV": -1.57, "lengths_Å": {"W145–N106": 1.79, "N106–H107": 1.67, "W145–F146": 3.53, "W145–N93": 3.75, "H107–F146": 0.97}, "stiff_vibrations_per_cm": [3012, 3291, 3458], "bonded_neighbours_Å": {"N93": "H117 1.02, Al78 1.86, Al76 1.86, Al87 1.90", "N106": "W145 1.79, Al88 1.86", "H107": "F146 0.97", "W145": "N106 1.79, F151 1.85, F150 1.86, F147 1.92, F149 1.94, F148 1.96", "F146": "H107 0.97"}, "bader_charges_e": {"N93": -2.1, "N106": -1.56, "H107": 0.7, "W145": 3.2, "F146": -0.77}, "gap_eV": {"r²SCAN+rVV10": 2.24, "HSE06-D3(BJ)": 3.33}, "dipole_e_Å": -1.04, "other_bonds_since_the_reactants": "H108–N112 formed, and N106–H108 parted"}, {"state": "the surface after the step", "is": "a minimum", "lengths_Å": {"W145–N106": 1.77, "W145–N93": 3.75}, "stiff_vibrations_per_cm": [3238, 3412], "bonded_neighbours_Å": {"N93": "H117 1.02, Al78 1.86, Al76 1.87, Al87 1.90", "N106": "W145 1.77, Al88 1.83", "W145": "N106 1.77, F151 1.86, F150 1.88, F147 1.93, F149 1.94, F148 1.98"}, "bader_charges_e": {"N93": -2.11, "N106": -1.53, "W145": 3.18}, "gap_eV": {"r²SCAN+rVV10": 2.81, "HSE06-D3(BJ)": 3.93}, "band_edges_from_the_vacuum_eV": {"r²SCAN+rVV10": {"highest_filled": -7.17, "lowest_empty": -4.36}, "HSE06-D3(BJ)": {"highest_filled": -7.89, "lowest_empty": -3.96}}, "dipole_e_Å": -1.13, "other_bonds_since_the_reactants": "H108–N112 formed, and N106–H108 parted"}, {"state": "the leaving gas", "is": "a molecule of HF", "lengths_Å": {"H107–F146": 0.92}, "stiff_vibrations_per_cm": [4094], "bonded_neighbours_Å": {"H107": "F146 0.92", "F146": "H107 0.92"}, "bader_charges_e": {"H107": 0.72, "F146": -0.72}, "homo_lumo_gap_eV": {"r²SCAN+rVV10": 9.73, "HSE06-D3(BJ)": 10.74}}]}, "structures": {"about": "Positions in Å of the reacting groups and the atoms that hold them, with the vacuum along +z. The slab is periodic in its plane, so two bonded atoms may be printed a cell apart. The minima and saddles are r²SCAN+rVV10's.", "the path's start": "Al76 2.73 1.48 16.58; Al78 5.47 2.93 16.59; Al87 5.30 -0.03 17.53; Al88 2.95 4.38 17.59; N93 4.41 1.62 17.37; N106 3.15 4.24 19.44; H107 2.55 4.95 19.86; H117 4.25 1.86 18.35; W145 3.80 3.22 20.97; F146 2.99 4.65 21.90; F147 4.74 1.80 21.78; F148 5.31 2.97 19.66; F149 3.25 1.69 19.81; F150 5.25 4.22 21.67; F151 2.33 2.45 21.83", "the saddle": "Al76 2.73 1.48 16.58; Al78 5.47 2.93 16.59; Al87 5.30 -0.03 17.54; Al88 2.95 4.37 17.55; N93 4.40 1.63 17.39; N106 3.27 4.06 19.34; H107 2.83 4.91 20.13; H117 4.25 1.88 18.38; W145 3.84 3.22 20.88; F146 2.75 5.28 21.25; F147 4.69 1.86 21.88; F148 5.51 2.90 19.82; F149 3.26 1.58 19.96; F150 4.98 4.38 21.78; F151 2.35 2.92 21.93", "the path's end": "Al76 2.73 1.48 16.57; Al78 5.47 2.93 16.58; Al87 5.31 -0.03 17.54; Al88 2.95 4.37 17.57; N93 4.40 1.63 17.38; N106 3.31 4.00 19.36; H107 3.30 5.55 19.96; H117 4.24 1.88 18.36; W145 3.86 3.08 20.80; F146 3.43 6.51 20.09; F147 4.60 1.77 22.00; F148 5.62 2.82 19.97; F149 3.23 1.44 19.98; F150 4.64 4.47 21.76; F151 2.33 3.19 21.83"}, "notes_on_the_results": {"doubts": ["By the path's start, N106–H108 parted too. The equation doesn't show that, and the energies include it."]}, "run_times": ["search for the step's paths with the learned potential PET-MAD and D3(BJ) (151 atoms): 11,366 s on 16 vCPUs (AMD EPYC).", "first guesses at the step's saddles with the learned potential PET-MAD and D3(BJ) (151 atoms): 679 s on 16 vCPUs (AMD EPYC).", "searches for saddles and their ends with a learned potential, and not DFT, 3 runs (151 atoms): 26 to 603 s each on one shared H100.", "turning groups about their bonds, with no energies: 3 s on 4 vCPUs (AMD EPYC).", "relaxations with a learned potential, and not DFT, 2 runs (149 to 151 atoms): 44 to 57 s each on one shared H100.", "checks of the proposed structures with the learned potential PET-MAD and D3(BJ), 2 runs (151 atoms): 61 to 610 s each on 8 vCPUs (AMD EPYC).", "r²SCAN+rVV10 relaxation in our DFT code, with the learned potential PET-MAD choosing the steps, 10 runs (144 to 151 atoms): 44 to 163 s each on 16 vCPUs (AMD EPYC, Intel Xeon, Intel Xeon 6975P-C).", "r²SCAN+rVV10 single point in our DFT code, with a search for lower electronic states, 13 runs (144 to 151 atoms): 40 to 226 s each on 16 vCPUs (AMD EPYC, Intel Xeon).", "r²SCAN+rVV10 relaxation of a molecule in our DFT code, with the learned potential PET-MAD choosing the steps, 2 runs (2 to 7 atoms): 19 to 49 s each on 8 vCPUs (AMD EPYC, Intel Xeon).", "r²SCAN+rVV10 single point of a molecule in our DFT code, with a search for lower electronic states, 2 runs (2 to 7 atoms): 12 to 31 s each on 8 vCPUs (AMD EPYC).", "r²SCAN+rVV10 search for saddles and their ends in our DFT code, with the learned potential PET-MAD choosing the steps (151 atoms): 2,599 s on 16 vCPUs (Intel Xeon).", "search for the lowest product with the learned potential PET-MAD and D3(BJ) (151 atoms): 826 s on 16 vCPUs (AMD EPYC).", "rev-vdW-DF2 single point of a molecule in our DFT code, with a search for lower electronic states, 2 runs (2 to 7 atoms): 10 to 14 s each on 8 vCPUs (AMD EPYC).", "RPBE single point of a molecule in our DFT code, with a search for lower electronic states, 2 runs (2 to 7 atoms): 9 to 11 s each on 8 vCPUs (AMD EPYC, Intel Xeon).", "HSE06-D3(BJ) single point of a molecule in our DFT code, with a search for lower electronic states (7 atoms): 12 s on one H200.", "ωB97M-V single point of a molecule in our DFT code, with a search for lower electronic states (7 atoms): 14 s on one H200.", "HSE06-D3(BJ) single point of a molecule in our DFT code, with a search for lower electronic states (2 atoms): 10 s on 8 vCPUs (AMD EPYC).", "ωB97M-V single point of a molecule in our DFT code, with a search for lower electronic states (2 atoms): 55 s on 8 vCPUs (Intel Xeon).", "rev-vdW-DF2 single point in our DFT code, with a search for lower electronic states (144 atoms): 55 s on 16 vCPUs (Intel Xeon).", "RPBE single point in our DFT code, with a search for lower electronic states (144 atoms): 69 s on 16 vCPUs (Intel Xeon).", "HSE06-D3(BJ) single point in our DFT code, with a search for lower electronic states (144 atoms): 262 s on 16 vCPUs (Intel Xeon).", "ωB97M-V single point in our DFT code, with a search for lower electronic states (144 atoms): 730 s on 16 vCPUs (Intel Xeon).", "rev-vdW-DF2 single points on 4 structures in our DFT code, with a search for lower electronic states (151 atoms): 179 s on 16 vCPUs (AMD EPYC).", "RPBE single points on 4 structures in our DFT code, with a search for lower electronic states (151 atoms): 176 s on 16 vCPUs (Intel Xeon).", "HSE06-D3(BJ) single points on 4 structures in our DFT code, with a search for lower electronic states (151 atoms): 2,421 s on 16 vCPUs (Intel Xeon).", "ωB97M-V single points on 4 structures in our DFT code, with a search for lower electronic states (151 atoms): 4,824 s on 16 vCPUs (Intel Xeon).", "r²SCAN+rVV10 force constants by finite differences in our DFT code, 5 runs (144 to 151 atoms): 319 to 1,175 s each on 16 vCPUs (AMD EPYC, Intel Xeon).", "r²SCAN+rVV10 force constants by finite differences in our DFT code, 2 runs (2 to 7 atoms): 24 to 131 s each on 8 vCPUs (AMD EPYC)."]}